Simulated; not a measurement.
{"film": "amorphous InGaZnO₄ of low density (4.75 g/cm³)", "defect": "one H in an oxygen vacancy", "method": "Plane-wave PAW DFT in VASP 6.6.1, with the potentials In_d, Ga_d_GW, Zn, O and H, at 450 eV, in a periodic amorphous cell of about 72 metal atoms, made self-consistent at the one k-point (¼, ¼, ¼). Each run begins with a rough one in PBEsol, which in a charged cell gives a BRMIX warning, as it starts from neutral atoms. Every run is a single point at a structure that r²SCAN relaxed in our DFT code, in a cell that a learned potential had quenched. A defect's structure is a minimum from a search about one site. It needn't be the lowest there, nor its charge the stable one. The cell has one defect for about 100 O, and a uniform background cancels any charge. Its O are matched to the perfect film's by the least movement, which also names any vacant site, and a distance from the defect is from the nearest of that site and its H. r²SCAN and LAK are meta-GGAs, and HSE06 is a screened hybrid. A quadrupole coupling, as NMR sees it, is C_Q = eQV_zz/h, where V_zz is the largest principal value in size of the electric field gradient at the nucleus, with the atoms at rest and no spin. η is that tensor's asymmetry, from 0 to 1, and near 1 the sign of C_Q means little. Q is 2.85783 for ²H, −25.58 for ¹⁷O, 772 for ¹¹⁵In, 107 for ⁷¹Ga and 122 for ⁶⁷Zn, in mb (Pyykkö, Mol. Phys. 116, 1328, 2018), the last good to 8%. The cores are frozen, so their polarisation is left out. The atoms described are any H, any hydroxyl's O, the nearest metal to any H on metal and, where electrons are trapped, the nearby metal or pair of metals whose spheres gain most s electrons in r²SCAN. Beside an H, those must also match the metals that hold the electrons in our DFT code. If that leaves no O or no metal, the most changed one is added, which is that within 4 Å whose 1s level the defect moves most, up or down. In, Ga and Zn count as bonded to O within 2.65, 2.35 and 2.5 Å, and to H within 2.45, 2.2 and 2.25, and H to O within 1.3.", "film's_making": "The film is modelled by 8 cubic, periodic and stoichiometric cells of 168 atoms, with no surface and no hydrogen of their own. A learned potential cooled each from a melt, at 10 K/ps from 1,900 to 700 K, in a swollen box that it then released, which left it less dense, with wider voids. r²SCAN relaxed the cells to zero pressure, though a cube keeps a shear stress of about 1 GPa, and aged them: it put a vacancy (neutral, and +2) or a proton at each O, or a hydride beside each metal atom, relaxed, undid that and relaxed again, and kept any form that was over 0.04 eV lower with no O–O or metal–metal bond. A wider search can still find lower ones. A sputtered or ALD film isn't made so, and its structure may differ.", "known_errors": "Against PySCF's r²SCAN with all electrons in 11 small molecules, the gradients at In, Ga and Zn were on average 10 to 12% too small with the usual potentials, and 2 to 4% with semicore ones, which free the next s and p shells. With either they were about 4% too small at O, and 3% too large at H. In four cells of amorphous InGaZnO₄, semicore potentials raised In's by 10%, Ga's by 9% and Zn's by 4%. No value here is corrected for that. In five defects' cells with the usual potentials, a cutoff of 600 eV or four k-points moved an element's in r²SCAN by under 1% on average. No larger cell was tried, and no second code has repeated a film.", "lab_check": "Against seven measured couplings of Zn, Ga and O in crystalline oxides and hydroxides, r²SCAN's median miss was 20%, which misses our bar of 15%, LAK's 20% and HSE06's 18%. r²SCAN's were 20 to 26% too small at three Ga, 43% at the one Zn, and up to 17% too large at three O. With semicore potentials, which we tried afterwards, its median miss was 18%. We found none at In or H, or in a film.", "series": "Quadrupole couplings: single H atoms in oxygen vacancies in amorphous InGaZnO₄ of low density (4.75 g/cm³)", "cell": {"name": "cell 8, site 99", "atoms_with_no_defect": "In24 Ga24 Zn24 O96", "side_Å": 13.98, "film's_density_g/cm³": 4.75}, "charge": "+1", "hydrogen_is": "H on metal", "metals_about_the_vacant_site_in_the_perfect_film": "In2GaZn", "atoms_within_4_Å_of_the_defect_or_described_below,_by_their_numbers_in_this_cell,_xyz_in_Å": "the vacant site: 0.18 0.05 -0.40; H 167: 0.00 0.00 0.00; Ga 42: -1.59 0.53 0.35; In 16: 1.13 1.67 0.40; In 6: 1.87 -1.26 -1.76; O 78: -1.15 2.31 0.63; O 131: -0.24 -1.98 -2.09; O 165: 2.90 0.22 -0.58; Zn 50: -0.82 -0.38 -2.93; O 166: -2.54 0.03 -1.17; O 147: 0.54 2.66 -1.39; O 160: -2.18 -0.36 1.83; O 84: 0.83 1.37 2.42; O 132: 1.20 0.10 -3.24; O 144: 2.33 -2.49 -0.14; O 127: 0.31 -1.80 2.83; Zn 61: -1.45 -2.30 2.03; O 125: -0.53 -3.31 0.68; Ga 38: 0.57 -0.11 3.44; Zn 57: 1.38 2.07 -3.01; Ga 47: -1.09 -3.35 -1.02; Ga 28: -1.03 3.50 -0.77; O 77: -1.70 1.00 -3.78; O 85: 2.98 2.73 0.50", "about_this_form": ["The perfect film here is a lower form of the cell, to which the search for this defect led."], "nuclei": [{"nucleus": "²H of atom 167", "is": "an H on metal", "neighbours_(and_how_many_O_each_metal_has)": "Ga at 1.71 Å (3 O), In at 2.06 Å (5 O); nearest O at 2.65 and 2.79 Å", "C_Q_MHz": {"r²SCAN": 0.041, "LAK": 0.043, "HSE06": 0.043}, "η": {"r²SCAN": 0.66, "LAK": 0.66, "HSE06": 0.65}}, {"nucleus": "¹⁷O of atom 165", "is": "the most changed O within 4 Å", "neighbours_(and_how_many_O_each_metal_has)": "Ga at 1.92 Å (4 O), In at 2.16 Å (5 O), In at 2.26 Å (5 O), In at 2.49 Å (5 O)", "from_the_defect_Å": 2.73, "in_the_perfect_film": "Ga at 1.86 Å (4 O), In at 2.13 Å (5 O), In at 2.16 Å (6 O)", "moved_from_there_Å": 0.31, "in_the_perfect_film_in_r²SCAN": {"C_Q_MHz": 4.51, "η": 0.68}, "C_Q_MHz": {"r²SCAN": 2.6, "LAK": 2.3, "HSE06": 2.8}, "η": {"r²SCAN": 0.7, "LAK": 0.71, "HSE06": 0.7}}, {"nucleus": "⁷¹Ga of atom 42", "is": "the nearest metal to an H on metal", "neighbours": "O at 1.83, 1.85 and 1.85 Å; H at 1.71 Å; nearest metal In at 2.95 Å", "from_the_defect_Å": 1.71, "in_the_perfect_film": "O at 1.83, 1.87, 1.88 and 1.88 Å; nearest metal In at 2.92 Å", "moved_from_there_Å": 0.12, "in_the_perfect_film_in_r²SCAN": {"C_Q_MHz": 12.9, "η": 0.65}, "C_Q_MHz": {"r²SCAN": 16.8, "LAK": 16.9, "HSE06": 17.9}, "η": {"r²SCAN": 0.32, "LAK": 0.31, "HSE06": 0.31}}], "other_atoms_within_4_Å": {"columns": "the atom (and its neighbours), its distance from the defect in Å, C_Q in MHz in the perfect film in r²SCAN, the same here in r²SCAN, LAK and HSE06, and η here in r²SCAN", "rows": ["In 16 (5 O and 1 H, was 5 O) 2.04 291 331 327 350 0.46", "In 6 (5 O, was 6 O) 2.54 162 286 282 301 0.43", "O 78 (InGa2) 2.65 -4.83 -5.00 -4.77 -5.09 0.56", "O 131 (InGaZn2) 2.67 -2.42 2.34 -2.15 2.45 1.00", "Zn 50 (4 O, was 5 O) 2.75 -35.0 -44.4 -44.4 -46.8 0.86", "O 166 (In2GaZn) 2.79 3.05 3.46 3.22 3.66 0.95", "O 147 (InGaZn) 2.82 4.53 5.49 5.09 5.70 0.12", "O 160 (Ga2Zn) 2.87 5.18 4.92 4.63 5.09 0.57", "O 84 (InGaZn) 2.90 6.15 6.43 6.05 6.60 0.32", "O 132 (In2Zn2) 3.02 2.45 -2.09 -1.89 -2.31 0.53", "O 144 (In3) 3.34 5.49 5.82 5.29 6.14 0.65", "O 127 (Ga2Zn) 3.37 5.03 4.94 4.63 5.09 0.92", "Zn 61 (4 O) 3.40 22.5 23.4 23.6 23.5 0.72", "O 125 (InGaZn) 3.42 5.55 5.59 5.11 5.79 0.14", "Ga 38 (4 O) 3.49 -19.8 -18.8 -18.8 -19.6 0.58", "Zn 57 (4 O) 3.52 -20.6 -18.5 -18.8 -19.3 0.86", "Ga 47 (4 O) 3.67 16.5 21.1 21.0 22.1 0.47", "Ga 28 (4 O) 3.67 21.3 -20.3 -20.2 -21.2 0.88", "O 77 (In2Zn) 3.98 4.77 5.08 4.62 5.34 0.58", "O 85 (InGaZn) 3.98 5.23 4.80 4.50 4.96 0.27"]}, "run_times": ["r²SCAN ground state, with core levels and field gradients, in VASP, 2 runs (168 atoms): 540 to 1,055 s each on 16 vCPUs (AMD EPYC, Intel Xeon).", "LAK ground state, with core levels and field gradients, in VASP (168 atoms): 1,043 s on 16 vCPUs (AMD EPYC).", "HSE06 ground state, with core levels and field gradients, in VASP (168 atoms): 3,470 s on 16 vCPUs (Intel Xeon)."]}